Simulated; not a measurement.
{"material": "amorphous SiO₂/largely crystalline HfO₂ with an oxide layer of 75% Ac and 25% Mg", "family": "dipole layers between amorphous silica and largely crystalline hafnia", "design": {"dopant": "Mg", "codopant": "Ac", "share": 75}, "added_cations_1e14_per_cm2": {"Ac": 5.44, "Mg": 1.81}, "method": "Learned potentials made this structure. NEP89 quenched the two films, and PET-MAD relaxed them, and then, with every mass set to 25 u, melted the middle of the stack at 5000 K, held it at 3200 K for 4.5 ps, cooled it to 1400 K in 9 ps and then to 100 K, and relaxed it. r²SCAN at 500 eV (PAW, Γ point, dipole correction) then relaxed it for up to 12 steps, towards 0.12 eV/Å. Atoms tagged 0 stayed where the potentials put them, and those tagged 2 moved as one body. The undoped stacks' and crystalline oxides' values were calculated beforehand in the DFT code, with the same PAW files. A threshold shift is the vacuum step of a blank, which is the same stack with a layer of HfO₂, less this stack's.", "check_against_measurements": "This method missed its check: for six elements, differences between mean shifts were 0.32 V off, where 0.25 was allowed and predicting no change gives 0.44. That supports a large change's direction, and not its size. The other quantities are unchecked. No measured shift was compared for Ac.", "limits": "There is no silicon channel, gate metal or fixed charge, and the layer was put at the interface by hand. The potentials have no explicit long-range electrostatics. PET-MAD's energies favour large dipoles more than r²SCAN's do, so it probably exaggerates differences between layers. The slab's free faces can set its gap. The melt's height is fixed by an assumed volume for each oxide, which the added thickness mostly repeats.", "note": "This is one small glass. Its step scatters from glass to glass by 0.6 to 1.2 V, depending on the layer, so only the mean of many is a prediction. A state's shares are as the DFT code divides it among the atoms, and another division would give other shares.", "zero_of_the_shifts": "The blank only adds HfO₂ to HfO₂, which should shift nothing, yet its vacuum step lies 0.26 ± 0.05 V from that of the stack with no layer, for an unknown cause. So the zero of these shifts is unsure by about that much, and those from the blank were mostly more negative than the measured ones.", "threshold_shift_of_all_cells_V": {"mean": -0.437, "standard_error": 0.076, "cells": 127, "mean_from_the_stack_with_no_layer": -0.168}, "r2SCAN": {"vacuum_step_hafnia_less_silica_eV": -1.452, "slab_gap_eV": 3.493, "highest_filled_state_shares": {"O": 0.93, "Si": 0.01, "Hf": 0.01, "Ac": 0.04, "Mg": 0.01}, "lowest_empty_state_shares": {"O": 0.41, "Si": 0.0, "Hf": 0.59, "Ac": 0.0, "Mg": 0.0}, "threshold_shift_V": 0.175, "largest_force_left_eV_per_angstrom": 0.083, "dopants": {"Ac": {"effective_coordination_number": 4.88, "oxygen_bond_angstrom": 2.471, "share_of_its_oxygens_on_Si": 0.36, "share_of_its_oxygens_on_Hf": 0.64}, "Mg": {"effective_coordination_number": 3.69, "oxygen_bond_angstrom": 1.994, "share_of_its_oxygens_on_Si": 0.57, "share_of_its_oxygens_on_Hf": 0.14}}, "Si_O_Si_bridges": 43, "oxygens_on_one_Si": 10, "O_O_bonds": 0}, "structure_from_the_learned_potentials": {"cell_angstrom": [10.5, 10.5, 30.0], "elements": "O O O O O O Si O Si Si Si O O O O O Si Si Si O O O O O O Si Si Si O O O Si O O O O Si O O O O Si O O O O Si Si O O Si Si O O Si O O O O O Si Si Si Si O O O Si O O O Si O O Hf O O Hf Hf Hf O O O Hf O O O O Hf O O O Hf O O Hf O O O O Hf O Hf O O Hf O O O O O O Hf Hf Hf O Hf Hf O O O Hf Hf O Hf O O O Hf O Hf O O O O O O O O Hf Hf O O Hf O O Ac Ac Ac O Mg Mg O O O Ac O O O O Ac O Ac", "tags": "0100011001001011101011011001110111101000011011110111000011000001101010102222111211211221221221212221112212222111221111111222111212112121212222111111111111111111111", "positions_angstrom": [[2.609, 7.785, 8.518], [5.852, 4.479, 12.492], [5.663, 5.964, 8.735], [4.306, 8.141, 6.569], [8.296, 1.01, 6.406], [6.25, 6.914, 11.963], [7.95, 0.866, 11.407], [8.242, 5.737, 7.73], [5.286, 4.387, 8.668], [9.992, 4.514, 12.134], [10.488, 8.053, 6.683], [6.395, 3.799, 7.659], [2.932, 0.843, 12.718], [2.153, 3.563, 5.949], [5.368, 3.652, 10.117], [1.028, 9.679, 9.938], [2.04, 5.743, 11.26], [8.825, 5.439, 6.243], [1.273, 8.144, 9.376], [3.838, 4.085, 8.006], [4.527, 0.889, 10.423], [3.594, 5.906, 11.803], [0.274, 1.742, 6.239], [7.445, 2.46, 11.289], [4.424, 8.678, 15.565], [6.728, 1.001, 6.736], [0.624, 3.317, 6.484], [5.361, 4.904, 17.261], [7.896, 6.738, 9.952], [9.517, 0.636, 11.003], [6.477, 1.127, 8.364], [5.698, 0.267, 9.496], [0.922, 5.342, 12.403], [6.968, 10.423, 10.485], [5.282, 2.047, 12.526], [6.797, 8.0, 7.754], [0.827, 3.522, 9.64], [1.538, 8.068, 6.166], [9.853, 0.628, 8.434], [2.889, 5.972, 6.494], [6.051, 10.086, 6.312], [5.062, 5.923, 12.549], [1.078, 1.925, 9.918], [4.785, 4.361, 5.59], [5.075, 9.838, 12.57], [2.023, 4.526, 10.165], [4.368, 0.654, 12.058], [0.158, 0.576, 9.827], [9.567, 6.902, 5.945], [10.061, 3.985, 10.58], [4.279, 7.085, 15.447], [7.865, 6.818, 11.539], [9.976, 4.324, 5.914], [4.895, 9.647, 8.634], [7.15, 6.618, 8.547], [6.222, 2.207, 5.752], [1.43, 7.159, 10.678], [8.407, 8.223, 12.036], [7.487, 4.775, 5.48], [0.604, 3.731, 8.038], [3.409, 4.463, 6.472], [5.507, 8.925, 7.316], [6.265, 3.812, 6.038], [5.975, 3.161, 11.53], [4.927, 6.436, 14.052], [0.049, 7.833, 8.335], [9.799, 3.374, 13.235], [2.859, 7.511, 6.934], [8.723, 5.603, 12.258], [9.984, 9.557, 6.334], [7.776, 0.378, 12.943], [9.77, 0.587, 6.827], [8.868, 3.701, 22.506], [1.875, 8.952, 22.512], [7.118, 10.366, 22.991], [3.618, 1.306, 24.52], [5.46, 5.271, 18.862], [1.632, 5.928, 20.005], [10.499, 0.778, 18.751], [5.37, 2.453, 24.094], [1.924, 4.104, 19.109], [5.428, 9.568, 18.706], [3.624, 8.997, 24.471], [10.396, 7.94, 17.73], [7.259, 4.936, 20.9], [1.872, 6.23, 22.703], [7.121, 6.557, 24.515], [8.678, 6.699, 17.87], [7.12, 5.116, 22.99], [1.871, 3.702, 22.508], [2.718, 7.644, 20.055], [5.373, 3.699, 22.507], [3.62, 10.365, 22.994], [10.184, 7.532, 19.969], [8.87, 8.95, 22.509], [8.1, 2.627, 17.362], [0.122, 6.557, 24.517], [5.369, 0.979, 22.705], [7.121, 1.307, 24.516], [7.549, 7.53, 20.276], [10.146, 2.313, 14.977], [0.143, 2.294, 20.443], [8.869, 2.454, 24.091], [3.622, 3.748, 24.465], [3.576, 5.034, 20.901], [1.872, 7.701, 24.095], [1.871, 0.98, 22.704], [0.12, 1.308, 24.518], [3.622, 6.555, 24.516], [3.79, 10.168, 20.85], [1.613, 2.66, 15.212], [1.199, 9.44, 18.29], [0.12, 10.367, 22.994], [3.621, 5.116, 22.989], [8.753, 9.118, 20.36], [10.435, 5.115, 20.847], [5.658, 0.826, 19.725], [5.384, 3.972, 20.417], [7.078, 10.224, 20.843], [5.191, 0.904, 15.225], [1.106, 6.377, 18.156], [5.371, 7.702, 24.091], [1.87, 2.453, 24.093], [0.12, 8.998, 24.469], [8.756, 6.0, 19.76], [4.205, 2.355, 20.093], [6.784, 4.218, 16.801], [8.87, 0.977, 22.703], [2.137, 2.71, 20.428], [5.369, 8.951, 22.506], [2.0, 9.512, 20.221], [8.707, 4.091, 18.868], [5.371, 6.228, 22.701], [8.642, 1.495, 19.132], [7.118, 8.999, 24.466], [10.156, 7.638, 15.78], [7.12, 3.75, 24.467], [9.498, 4.061, 16.017], [0.118, 3.749, 24.464], [0.12, 5.117, 22.99], [8.871, 7.702, 24.094], [8.871, 6.229, 22.703], [0.081, 10.119, 20.809], [8.727, 2.979, 20.509], [10.182, 1.788, 17.105], [7.615, 8.514, 14.706], [9.832, 9.002, 13.811], [8.145, 5.994, 15.657], [5.164, 7.794, 20.231], [2.804, 6.531, 15.608], [6.721, 8.989, 12.926], [6.613, 1.552, 14.12], [9.136, 9.545, 18.405], [1.995, 1.007, 19.374], [8.047, 1.748, 15.51], [2.893, 0.596, 15.014], [6.743, 2.429, 20.556], [5.412, 6.418, 16.534], [0.261, 0.424, 14.566], [4.071, 4.077, 16.883], [6.389, 9.861, 16.486], [6.385, 1.525, 17.98], [1.8, 4.634, 16.534]]}, "structure_after_r2SCAN": {"cell_angstrom": [10.5, 10.5, 30.0], "elements": "O O O O O O Si O Si Si Si O O O O O Si Si Si O O O O O O Si Si Si O O O Si O O O O Si O O O O Si O O O O Si Si O O Si Si O O Si O O O O O Si Si Si Si O O O Si O O O Si O O Hf O O Hf Hf Hf O O O Hf O O O O Hf O O O Hf O O Hf O O O O Hf O Hf O O Hf O O O O O O Hf Hf Hf O Hf Hf O O O Hf Hf O Hf O O O Hf O Hf O O O O O O O O Hf Hf O O Hf O O Ac Ac Ac O Mg Mg O O O Ac O O O O Ac O Ac", "tags": "0100011001001011101011011001110111101000011011110111000011000001101010102222111211211221221221212221112212222111221111111222111212112121212222111111111111111111111", "positions_angstrom": [[2.609, 7.785, 8.518], [5.711, 4.488, 12.562], [5.663, 5.964, 8.735], [4.306, 8.141, 6.569], [8.296, 1.01, 6.406], [6.078, 6.851, 11.751], [7.874, 0.924, 11.42], [8.242, 5.737, 7.73], [5.286, 4.387, 8.668], [9.824, 4.541, 12.061], [10.488, 8.053, 6.683], [6.395, 3.799, 7.659], [2.77, 0.978, 12.542], [2.153, 3.563, 5.949], [5.34, 3.713, 10.128], [1.0, 9.689, 9.936], [1.923, 5.731, 11.272], [8.825, 5.439, 6.243], [1.266, 8.153, 9.379], [3.838, 4.085, 8.006], [4.45, 0.98, 10.314], [3.452, 5.884, 11.853], [0.274, 1.742, 6.239], [7.378, 2.518, 11.298], [4.172, 8.877, 15.452], [6.728, 1.001, 6.736], [0.624, 3.317, 6.484], [5.07, 5.153, 17.22], [7.915, 6.834, 9.921], [9.441, 0.643, 11.006], [6.477, 1.127, 8.364], [5.655, 0.298, 9.489], [0.756, 5.341, 12.358], [6.901, 10.475, 10.502], [5.18, 2.06, 12.454], [6.797, 8.0, 7.754], [0.758, 3.525, 9.648], [1.538, 8.068, 6.166], [9.853, 0.628, 8.434], [2.889, 5.972, 6.494], [6.051, 10.086, 6.312], [4.943, 5.952, 12.523], [1.011, 1.936, 9.948], [4.785, 4.361, 5.59], [4.877, 9.87, 12.421], [1.948, 4.52, 10.176], [4.216, 0.722, 11.943], [0.112, 0.58, 9.852], [9.567, 6.902, 5.945], [9.948, 4.005, 10.51], [4.078, 7.286, 15.308], [7.717, 6.867, 11.501], [9.976, 4.324, 5.914], [4.895, 9.647, 8.634], [7.15, 6.618, 8.547], [6.222, 2.207, 5.752], [1.383, 7.158, 10.66], [8.156, 8.258, 12.113], [7.487, 4.775, 5.48], [0.604, 3.731, 8.038], [3.409, 4.463, 6.472], [5.507, 8.925, 7.316], [6.265, 3.812, 6.038], [5.902, 3.208, 11.547], [4.905, 6.656, 13.968], [0.049, 7.833, 8.335], [9.575, 3.4, 13.142], [2.859, 7.511, 6.934], [8.567, 5.631, 12.175], [9.984, 9.557, 6.334], [7.664, 0.461, 12.956], [9.77, 0.587, 6.827], [8.514, 4.032, 22.486], [1.521, 9.283, 22.492], [6.764, 10.696, 22.971], [3.264, 1.637, 24.5], [5.179, 5.546, 18.816], [1.29, 6.241, 19.974], [10.182, 1.078, 18.728], [5.016, 2.784, 24.074], [1.57, 4.408, 19.1], [5.031, 9.901, 18.698], [3.269, 9.328, 24.451], [10.054, 8.225, 17.723], [6.9, 5.274, 20.894], [1.517, 6.561, 22.683], [6.767, 6.887, 24.495], [8.349, 6.996, 17.856], [6.765, 5.446, 22.97], [1.516, 4.033, 22.488], [2.357, 7.961, 20.064], [5.019, 4.03, 22.487], [3.265, 10.696, 22.974], [9.828, 7.837, 19.942], [8.515, 9.281, 22.489], [7.827, 2.925, 17.294], [-0.233, 6.887, 24.497], [5.014, 1.309, 22.685], [6.766, 1.638, 24.496], [7.204, 7.862, 20.23], [9.901, 2.503, 14.964], [-0.185, 2.605, 20.456], [8.515, 2.784, 24.071], [3.267, 4.079, 24.445], [3.251, 5.37, 20.882], [1.518, 8.032, 24.075], [1.516, 1.311, 22.684], [-0.235, 1.639, 24.498], [3.268, 6.885, 24.496], [3.417, 10.486, 20.865], [1.326, 2.948, 15.137], [0.84, 9.736, 18.307], [-0.234, 10.698, 22.974], [3.266, 5.446, 22.969], [8.396, 9.446, 20.319], [10.09, 5.444, 20.836], [5.325, 1.165, 19.663], [5.046, 4.291, 20.385], [6.732, 10.548, 20.821], [5.001, 1.078, 15.146], [0.842, 6.722, 18.131], [5.017, 8.033, 24.071], [1.516, 2.784, 24.073], [-0.235, 9.329, 24.449], [8.394, 6.316, 19.74], [3.867, 2.678, 20.056], [6.486, 4.459, 16.765], [8.516, 1.308, 22.683], [1.793, 3.015, 20.407], [5.014, 9.281, 22.486], [1.645, 9.825, 20.214], [8.372, 4.404, 18.862], [5.017, 6.558, 22.681], [8.332, 1.802, 19.114], [6.763, 9.33, 24.446], [9.914, 7.836, 15.792], [6.766, 4.08, 24.447], [9.163, 4.262, 15.951], [-0.237, 4.08, 24.444], [-0.234, 5.448, 22.97], [8.516, 8.033, 24.074], [8.517, 6.56, 22.683], [-0.277, 10.433, 20.805], [8.397, 3.281, 20.479], [9.933, 2.1, 17.113], [7.344, 8.688, 14.751], [9.586, 9.227, 13.838], [7.825, 6.276, 15.602], [4.805, 8.125, 20.23], [2.62, 6.674, 15.328], [6.483, 9.063, 12.972], [6.457, 1.671, 14.09], [8.779, 9.85, 18.367], [1.661, 1.313, 19.368], [7.802, 1.911, 15.52], [2.677, 0.882, 14.887], [6.406, 2.754, 20.542], [5.139, 6.652, 16.472], [0.07, 0.619, 14.651], [3.765, 4.342, 16.884], [6.12, 10.071, 16.511], [6.086, 1.824, 17.956], [1.492, 4.934, 16.476]]}, "run_times": ["melt and quench of 2 cells with the learned potential PET-MAD, 64 runs (163 atoms): 2,132 to 4,833 s each on 4 vCPUs (AMD EPYC, Intel Xeon).", "r²SCAN relaxation, 127 runs (163 atoms): 269 to 2,180 s each on 16 vCPUs (AMD EPYC, Intel Xeon).", "HSE06 single point, 4 runs (163 atoms): 701 to 1,604 s each on 16 vCPUs (AMD EPYC, Intel Xeon)."]}